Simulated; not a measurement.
{"material": "amorphous Hf₈₆Zr₁₄ oxynitride with 6% N", "family": "amorphous high-κ oxides", "design": {"base": "Hf", "second": "Zr", "second_percent": 14, "third": null, "third_percent": 0, "fourth": null, "fourth_percent": 0, "nitrogen": 6}, "nominal_atomic_percent": {"Hf": 29.23, "N": 3.96, "O": 62.05, "Zr": 4.76}, "method": "One cell of this glass, which learned potentials quenched from the melt and DFT then relaxed. One cell's values scatter about the glass's. Springs kept the hot anions from pairing. So fast a quench leaves more disorder than a real glass has, and the composition may really crystallise or unmix. VASP then calculated the cells in r²SCAN+rVV10 at one k-point, without spin. A cell counts as relaxed if no force is over 0.15 eV/Å. A learned potential proposes how the ions follow a strain or a field, and directions in which it slides are pinned. That can leave one cell's modulus a fifth too high. The moduli are Voigt's averages, an upper bound. Neighbours are counted within 1.32 times the cation's usual distance to its three nearest anions, and their means are over the cations. The mean bond length averages each kind of bond's median. The formation energy is from the elements' crystals and molecules, whose runs had their own cutoff and k-meshes, with no correction. The electrons' responses are plain r²SCAN's. The spectrum is of independent electrons on a finer mesh, with the empty bands raised by HSE06's shift. Tauc's line is fitted where α is 30,000 to 200,000 per cm, and no gap is given where it ends well below the cells' lowest transitions. The index is at 633 nm, from ε∞ in a finite field, with that spectrum's dispersion.", "check_against_measurements": {"summary": "Against measurements on dense films and bulk glasses of oxides and oxynitrides, this method's mean error, and its root-mean-square error in a change, were: density 1% low and 5% (45 cases); Young's modulus 18% low and 21% (29 cases); index 1% high and 3% (34 cases); dielectric constant κ 3% low and 37% (76 cases); Tauc gap 13% low and 23% (31 cases, and 1 with no value). Over amorphous materials of all sorts, they were 1% high and 2% for 50 bond lengths, and 1% high and 13% for 53 coordination numbers. No formation energy or thermal conductivity was compared.", "properties": {"density": {"bar": "met", "least_change_taken_as_resolved": "12%"}, "Young's modulus": {"bar": "missed, with an error in a change of 21% (23% among films), against a bar of 11% and 64% for predicting no change", "least_change_taken_as_resolved": "26%"}, "refractive index": {"bar": "missed, with an error in a change of 4.1% among films, against a bar of 3.5% and 19% for predicting no change", "least_change_taken_as_resolved": "7%"}, "dielectric constant κ": {"bar": "missed, with an error in a change of 37% (45% among films), against a bar of 15% and 90% for predicting no change", "least_change_taken_as_resolved": "57%"}, "Tauc gap": {"bar": "missed, with an error in a change of 23%, against a bar of 9% and 39% for predicting no change", "least_change_taken_as_resolved": "26%"}, "mean bond length": {"bar": "missed, with an error in a change of 2.7% among films, against a bar of 2% and 22% for predicting no change", "least_change_taken_as_resolved": "4%"}, "mean coordination number": {"bar": "missed, with an error in a change of 13% (15% among films), against a bar of 10% and 69% for predicting no change", "least_change_taken_as_resolved": "17%"}}}, "atoms_in_the_cell": {"Hf": 29, "N": 4, "O": 62, "Zr": 5}, "density_g_per_cm3": 9.264, "youngs_modulus_gpa": 149.616, "mean_coordination": 6.559, "mean_bond_length_angstrom": 2.122, "formation_energy_ev_per_atom": -3.581, "static_dielectric_constant": 21.353, "refractive_index": 2.191, "tauc_gap_ev": 4.449, "bulk_modulus_gpa": 158.548, "shear_modulus_gpa": 55.714, "electronic_dielectric_constant": 4.633, "hse06_gap_between_levels_at_gamma_ev": 4.434, "failures": [], "structure_from_the_learned_potential": {"cubic_cell_side_angstrom": 10.643, "positions_angstrom": {"Hf": [[1.423, 8.384, 2.893], [2.695, 3.288, 0.738], [7.628, 5.638, 1.336], [9.208, 7.765, 5.771], [4.674, 8.634, 8.867], [7.065, 4.896, 7.253], [10.022, 0.867, 1.132], [6.822, 10.568, 1.267], [8.527, 7.609, 9.401], [8.932, 8.332, 2.356], [4.643, 7.795, 2.212], [7.621, 2.534, 9.733], [10.457, 5.37, 8.301], [5.018, 5.063, 10.414], [3.723, 5.606, 7.836], [1.926, 6.919, 10.452], [0.41, 9.525, 8.792], [9.122, 2.556, 6.556], [5.481, 2.73, 2.202], [5.616, 7.445, 5.424], [10.38, 4.182, 0.661], [3.692, 4.649, 4.278], [0.938, 10.582, 5.935], [4.607, 1.42, 9.114], [3.539, 0.367, 3.669], [5.428, 2.394, 6.179], [1.717, 2.691, 8.139], [0.643, 5.117, 5.216], [2.38, 0.009, 0.557]], "N": [[7.417, 3.485, 5.745], [3.908, 6.917, 9.783], [0.404, 3.836, 6.9], [4.232, 7.571, 6.941]], "O": [[8.588, 6.482, 7.667], [6.685, 0.631, 9.798], [1.795, 6.026, 8.53], [1.569, 5.07, 0.782], [7.196, 0.938, 6.114], [8.009, 7.494, 0.643], [4.761, 0.599, 5.268], [1.791, 3.987, 3.95], [1.962, 1.239, 4.6], [0.559, 0.323, 10.206], [3.296, 1.545, 1.948], [6.098, 2.708, 8.192], [4.924, 4.504, 6.322], [5.617, 0.728, 2.87], [7.761, 6.821, 3.077], [9.212, 4.693, 2.212], [2.636, 1.751, 9.929], [10.038, 8.618, 4.077], [1.897, 9.2, 7.396], [3.939, 4.245, 2.064], [9.845, 3.638, 4.619], [10.12, 9.333, 6.667], [8.759, 9.991, 0.928], [3.637, 2.19, 7.414], [7.126, 6.146, 5.614], [1.612, 6.868, 4.246], [10.601, 7.555, 9.275], [0.073, 7.704, 1.616], [6.646, 8.431, 8.798], [5.649, 9.023, 1.047], [0.938, 0.941, 7.675], [2.215, 9.344, 4.757], [5.275, 10.513, 7.828], [6.952, 4.384, 10.52], [3.245, 9.528, 2.284], [0.888, 2.604, 1.576], [9.376, 5.558, 10.2], [0.333, 6.769, 6.604], [7.255, 8.822, 5.895], [9.573, 6.071, 4.74], [9.358, 2.499, 0.062], [10.125, 1.193, 5.382], [9.43, 1.571, 2.854], [5.632, 6.267, 1.253], [2.771, 7.226, 1.747], [8.611, 3.937, 8.18], [4.837, 2.837, 0.194], [3.399, 4.192, 9.379], [6.69, 4.253, 2.78], [8.605, 1.403, 8.191], [1.89, 8.918, 10.22], [0.643, 3.73, 9.469], [5.708, 5.547, 8.577], [4.625, 6.421, 3.965], [7.643, 9.796, 3.069], [8.965, 9.488, 8.912], [4.05, 10.285, 10.017], [5.168, 8.875, 4.052], [4.689, 2.915, 4.237], [2.645, 5.469, 6.018], [0.903, 10.431, 2.127], [7.061, 1.962, 1.162]], "Zr": [[6.555, 10.386, 4.612], [2.215, 7.666, 6.088], [8.102, 4.764, 4.176], [0.39, 2.266, 3.716], [7.339, 10.416, 7.937]]}}, "structure_relaxed_by_dft": {"cubic_cell_side_angstrom": 10.619, "positions_angstrom": {"Hf": [[1.412, 8.365, 2.888], [2.676, 3.278, 0.746], [7.598, 5.632, 1.339], [9.181, 7.728, 5.768], [4.653, 8.62, 8.89], [7.046, 4.889, 7.244], [9.989, 0.879, 1.128], [6.787, 10.533, 1.229], [8.51, 7.59, 9.376], [8.913, 8.321, 2.34], [4.627, 7.778, 2.222], [7.593, 2.536, 9.715], [10.44, 5.35, 8.282], [4.983, 5.058, 10.415], [3.709, 5.58, 7.822], [1.887, 6.919, 10.439], [0.405, 9.527, 8.765], [9.103, 2.546, 6.552], [5.472, 2.709, 2.193], [5.607, 7.453, 5.426], [10.35, 4.184, 0.661], [3.7, 4.645, 4.274], [0.945, 10.55, 5.922], [4.59, 1.432, 9.099], [3.54, 0.349, 3.668], [5.417, 2.388, 6.165], [1.707, 2.682, 8.122], [0.646, 5.106, 5.178], [2.379, 0.014, 0.565]], "N": [[7.407, 3.483, 5.74], [3.896, 6.874, 9.759], [0.4, 3.825, 6.882], [4.218, 7.548, 6.94]], "O": [[8.579, 6.473, 7.639], [6.665, 0.63, 9.77], [1.79, 6.006, 8.507], [1.561, 5.062, 0.783], [7.189, 0.961, 6.094], [7.998, 7.482, 0.645], [4.766, 0.597, 5.262], [1.807, 3.963, 3.93], [1.971, 1.231, 4.602], [0.561, 0.324, 10.199], [3.28, 1.543, 1.955], [6.08, 2.708, 8.175], [4.909, 4.49, 6.283], [5.594, 0.709, 2.846], [7.739, 6.815, 3.078], [9.185, 4.683, 2.213], [2.622, 1.751, 9.91], [10.031, 8.587, 4.058], [1.895, 9.186, 7.365], [3.952, 4.247, 2.026], [9.825, 3.628, 4.609], [10.091, 9.307, 6.651], [8.73, 9.979, 0.909], [3.62, 2.193, 7.389], [7.118, 6.156, 5.61], [1.616, 6.837, 4.223], [10.586, 7.546, 9.251], [0.087, 7.71, 1.562], [6.624, 8.394, 8.778], [5.631, 8.965, 1.009], [0.927, 0.922, 7.675], [2.22, 9.315, 4.738], [5.258, 10.494, 7.809], [6.924, 4.378, 10.505], [3.24, 9.501, 2.266], [0.871, 2.593, 1.571], [9.348, 5.557, 10.175], [0.331, 6.747, 6.577], [7.238, 8.825, 5.892], [9.556, 6.061, 4.708], [9.326, 2.506, 0.069], [10.116, 1.191, 5.385], [9.404, 1.536, 2.872], [5.619, 6.259, 1.268], [2.761, 7.207, 1.734], [8.584, 3.931, 8.173], [4.836, 2.794, 0.187], [3.379, 4.166, 9.365], [6.67, 4.24, 2.778], [8.582, 1.395, 8.182], [1.935, 8.915, 10.147], [0.637, 3.72, 9.456], [5.681, 5.501, 8.559], [4.626, 6.418, 3.968], [7.609, 9.749, 3.034], [8.944, 9.47, 8.894], [4.073, 10.295, 10.037], [5.154, 8.879, 4.045], [4.68, 2.897, 4.214], [2.641, 5.449, 5.997], [0.902, 10.412, 2.133], [7.06, 1.949, 1.167]], "Zr": [[6.56, 10.381, 4.587], [2.213, 7.642, 6.075], [8.078, 4.755, 4.167], [0.394, 2.252, 3.715], [7.322, 10.383, 7.909]]}}, "run_times": ["melt and quench on the learned potential PET-MAD-S 1.6 (with VASP's single points, to correct its pressure), 6 runs (100 atoms): 3,755 to 12,207 s each on 4 vCPUs (AMD EPYC, Intel Xeon).", "r²SCAN+rVV10 relaxation in VASP, 6 runs (100 atoms): 249 to 610 s each on 16 vCPUs (AMD EPYC, Intel Xeon).", "r²SCAN response to a field in VASP, 4 runs (100 atoms): 1,389 to 2,123 s each on 16 vCPUs (AMD EPYC, Intel Xeon).", "r²SCAN+rVV10 force constants in VASP, 4 runs (100 atoms): 535 to 750 s each on 16 vCPUs (AMD EPYC).", "r²SCAN+rVV10 elastic constants in VASP, with no result: 1,641 s on 16 vCPUs (AMD EPYC).", "HSE06 levels in VASP, 4 runs (100 atoms): 169 to 288 s each on 16 vCPUs (AMD EPYC, Intel Xeon).", "r²SCAN optical spectrum in VASP, 4 runs (100 atoms): 582 to 983 s each on 16 vCPUs (AMD EPYC).", "r²SCAN+rVV10 elastic constants in VASP, 5 runs (100 atoms): 853 to 1,271 s each on 16 vCPUs (AMD EPYC, Intel Xeon)."]}